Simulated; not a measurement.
{"formula": "ThTcAl", "space_group": "Pnma", "property": "relaxed structure and formation energy", "method": {"name": "r²SCAN", "program": "our DFT code", "known_error": "On alloys and other crystals with few anions or none in our tests, it missed measured formation enthalpies by 0.05 eV per atom and volumes by 1.5% on average. Its competing phases and elements may have used any of our builds. Put on one zero, their energies agreed within 0.13 meV per atom in nine of ten, but about one magnetic run in fifty ended in another state."}, "notes": ["A learned potential took the relaxation's first steps, and DFT finished it. No distortion of lower symmetry was looked for, except any that an order of spins or orbitals brings, so the crystal may be unstable against one.", "The values with spin–orbit coupling rest on a further run, with no atom moved. All the others leave it out. In our tests on ThN and ThTe, the coupling raised the formation energy by 0.01 eV per atom in our DFT code, but by 0.06 and 0.03 in VASP.", "The hull is built from a list of measured and predicted phases of these elements, in the same method. Most of those were relaxed by a learned potential and then loosely by DFT, which in a few left the potential's cell as it was.", "In our tests the cohesive energies of 22 transition metals missed by 0.4 eV per atom on average, and a compound carries its elements' errors in proportion.", "In our tests the cohesive energies of Th to Cm missed by up to 1 eV per atom.", "The density takes Tc's mass number as 98.", "The states at the Fermi level are averaged over about 0.1 eV.", "The formation energy is relative to fcc Th, hcp Tc and fcc Al.", "Our list of phases has no other structure of this formula, so none was compared."], "structure": {"cell": {"a": 7.398, "b": 4.823, "c": 6.99}, "sites": [["Th", "4c", 0.0379, 0.25, 0.1979], ["Tc", "4c", 0.349, 0.25, 0.9703], ["Al", "4c", 0.1916, 0.25, 0.6279]], "relaxed_in": "r²SCAN", "before_relaxation": {"source": "a calculated one from the Open Quantum Materials Database", "space_group": "Pnma", "cell": {"a": 7.433, "b": 4.815, "c": 7.033}, "sites": [["Th", "4c", 0.0367, 0.25, 0.1968], ["Tc", "4c", 0.3481, 0.25, 0.9658], ["Al", "4c", 0.1924, 0.25, 0.6249]]}}, "values": {"formation_energy_eV_per_atom": -0.444, "energy_above_hull_meV_per_atom": 0, "cohesive_energy_eV_per_atom": 5.71, "band_gap_eV": 0.0, "states_at_fermi_level_per_eV_per_atom": 0.43, "unenhanced_sommerfeld_coefficient_mJ_per_K2_per_mol_of_atoms": 1.01, "density_g_per_cm3": 9.5, "volume_Å3_per_atom": 20.79, "magnetic_order": "none", "formation_energy_with_spin_orbit_eV_per_atom": -0.446, "band_gap_with_spin_orbit_eV": 0.0, "states_at_fermi_level_with_spin_orbit_per_eV_per_atom": 0.44, "dimensions_of_bonding": 3, "is_polar": false, "nearest_neighbours_Å": {"Tc–Al": 2.63, "Th–Tc": 2.71}, "neighbours": {"Th": "4 Tc (1 at 2.71, 1 at 2.80 and 2 at 3.18 Å, the nearest two 156° apart), 6 Al at 3.17 to 3.43 Å and 4 Th (2 at 3.71 and 2 at 3.77 Å)", "Tc": "4 Al (1 at 2.63, 1 at 2.66 and 2 at 2.67 Å) and 4 Th (1 at 2.71, 1 at 2.80 and 2 at 3.18 Å)", "Al": "4 Tc (1 at 2.63, 1 at 2.66 and 2 at 2.67 Å) and 6 Th at 3.17 to 3.43 Å"}, "shortest_distances_of_other_pairs_Å": {"Tc–Tc": 3.31}, "lowest_mixture_of_other_formulas": [{"formula": "Th5Tc3Al2", "space_group": "I2_13", "share_of_atoms": 0.435, "formation_energy_eV_per_atom": -0.352, "structure_is_by_analogy": true}, {"formula": "Th2TcAl3", "space_group": "P6_3/mmc", "share_of_atoms": 0.348, "formation_energy_eV_per_atom": -0.483, "structure_is_from": "OQMD"}, {"formula": "Tc2Al", "space_group": "I4/mmm", "share_of_atoms": 0.217, "formation_energy_eV_per_atom": -0.46, "structure_is_from": "the Materials Project"}], "energy_above_that_mixture_meV_per_atom": -23}, "notes_on_the_results": {"notes": ["The relaxed crystal is itself among the listed phases, one from OQMD.", "Technetium and thorium have no stable isotopes, so this crystal is radioactive.", "No lower state came from starting with parallel or opposed spins."]}, "run_times": {"relaxation_and_ground_state": ["The learned potential PET-MAD, first guess at the structure, which DFT may not use (12 atoms): 11 s on 4 vCPUs (AMD EPYC).", "Our DFT code, r²SCAN single point, 9 runs (12 atoms): from 9 s (144 k-points, light settings) to 23 s (144 k-points, spin-polarised, light settings) on 4 vCPUs (AMD EPYC), summing to 2.4 min.", "Our DFT code, r²SCAN single point, 3 runs (spin-polarised, light settings): from 7 s (12 atoms, 144 k-points) to 16 s (24 atoms, 80 k-points) on 16 vCPUs (AMD EPYC), summing to 36 s.", "Our DFT code, r²SCAN relaxation (12 atoms, 160 k-points, 8 steps): 10 s on 16 vCPUs (AMD EPYC).", "Our DFT code, r²SCAN single point with band energies (12 atoms, 200 k-points, bands at 176 k-points): 8 s on 16 vCPUs (AMD EPYC).", "Our DFT code, r²SCAN single point with density of states (12 atoms, 72 k-points, 576-point k-mesh for the density of states): 6 s on 16 vCPUs (AMD EPYC).", "Our DFT code, r²SCAN+SOC single point with density of states (12 atoms, 72 k-points, 576-point k-mesh for the density of states): 26 s on 16 vCPUs (AMD EPYC).", "Together these used 33 vCPU-minutes."]}}